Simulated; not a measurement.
{"formula": "MnZrI6", "space_group": "P-31c", "property": "electric field gradients and quadrupole couplings", "method": {"name": "r²SCAN+U+rVV10 (U = 1.7 eV on Mn)", "program": "dft", "known_error": "In our tests on 74 crystals, none a known magnet or with a U, 83 quadrupole couplings lay typically 10% from the measured ones, but small ones can be far off, and in four salts with nearly degenerate d orbitals Fe's Mössbauer splittings were mostly 1.6 to 3 times too large."}, "notes": ["The gradients are for atoms at rest. Vzz is the tensor's principal value of largest size. A coupling is the size of eQVzz/h, for the isotope's tabulated quadrupole moment Q (Stone, IAEA, INDC(NDS)-0833, 2021).", "Spin–orbit coupling is left out, which can move the gradients at and beside I. In our tests it moved some heavy elements' by next to nothing, and Bi's in Bi₂Se₃ by over half.", "The gradients are those of the magnetic state, whose order, uneven filling of the orbitals or slight distortion can give a site a gradient or an asymmetry that the structure's symmetry forbids. Where it makes a site's atoms differ, the largest is given. An NQR line leaves out the hyperfine field of that order, which would split it.", "The remaining notes are on the crystal's structure and ground state.", "In our tests on five chlorides and bromides, the gap in r²SCAN with a U was up to 1.5 eV too narrow.", "With spin–orbit coupling a gap in r²SCAN+U+rVV10 is usually too narrow, so it needn't be nearer the real one than the gap without.", "r²SCAN+U+rVV10 can choose the wrong magnetic order, or give one to a crystal that really has none."], "values": {"sites": {"Mn": {"Vzz_1e21_V_per_m2": -0.25, "asymmetry": 0.0, "isotope": "55Mn", "quadrupole_coupling_size_MHz": 1.99, "highest_NQR_line_MHz": 0.596}, "Zr": {"Vzz_1e21_V_per_m2": -0.35, "asymmetry": 0.0, "isotope": "91Zr", "quadrupole_coupling_size_MHz": 1.51, "highest_NQR_line_MHz": 0.452}, "I": {"Vzz_1e21_V_per_m2": -20.1, "asymmetry": 0.49, "Vzz_axis": "at 89° to its shortest bond (to Zr)", "isotope": "127I", "quadrupole_coupling_size_MHz": 334, "highest_NQR_line_MHz": 96.1}}}, "structure": {"cell": {"a": 7.177, "c": 13.531}, "sites": [["Mn", "2a", 0, 0, 0.25], ["Zr", "2c", "1/3", "2/3", 0.25], ["I", "12i", 0.0131, 0.3375, 0.1266]], "relaxed_in": "r²SCAN+U+rVV10 (U = 1.7 eV on Mn)", "starting_structure": "a calculated one, made by putting other elements into a structure from the Materials Project or the Crystallography Open Database and relaxing it with the learned potential PET-OMat"}, "ground_state": {"method": "r²SCAN+U+rVV10", "program": "dft", "energy_above_hull_meV_per_atom": 0, "magnetic_order": "antiferromagnetic"}, "notes_on_the_results": {"notes": ["By Löwdin's projections, I's p orbital along the axis of Vzz holds 1.86 electrons, and the two across it 1.74 each on average. These counts move charge from anions to cations, so they compare only between sites with like neighbours, and to about 0.03 electron. In our tests an imbalance of under 0.2 electron followed the gradient poorly."]}, "run_times": {"this_property": ["r²SCAN+U+rVV10 single point with electric field gradients (16 atoms, 75 k-points, spin-polarised): 84 s on 16 vCPUs (Intel Xeon).", "r²SCAN+U+rVV10 single point (16 atoms, 75 k-points, spin-polarised): 71 s on 16 vCPUs (Intel Xeon).", "Together these used 41 vCPU-minutes."]}}